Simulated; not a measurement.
{"material": "amorphous SiO₂/largely crystalline HfO₂ with an oxide layer of 50% P and 50% Zr", "family": "dipole layers between amorphous silica and largely crystalline hafnia", "design": {"dopant": "Zr", "codopant": "P", "share": 50}, "added_cations_1e14_per_cm2": {"P": 3.63, "Zr": 3.63}, "method": "Learned potentials made this structure. NEP89 quenched the two films, and PET-MAD relaxed them, and then, with every mass set to 25 u, melted the middle of the stack at 5000 K, held it at 3200 K for 4.5 ps, cooled it to 1400 K in 9 ps and then to 100 K, and relaxed it. r²SCAN at 500 eV (PAW, Γ point, dipole correction) then relaxed it for up to 12 steps, towards 0.12 eV/Å. Atoms tagged 0 stayed where the potentials put them, and those tagged 2 moved as one body. The undoped stacks' and crystalline oxides' values were calculated beforehand in the DFT code, with the same PAW files. A threshold shift is the vacuum step of a blank, which is the same stack with a layer of HfO₂, less this stack's. In trials with P alone, no chain of bonds joined the silica to the hafnia in 3 of 16 cells. The shift of such a cell is that of two separate faces with the oxide between them, and not of a bonded gate stack.", "check_against_measurements": "This method missed its check: for six elements, differences between mean shifts were 0.32 V off, where 0.25 was allowed and predicting no change gives 0.44. That supports a large change's direction, and not its size. The other quantities are unchecked. No measured shift was compared for P. No measured shift was compared for Zr.", "limits": "There is no silicon channel, gate metal or fixed charge, and the layer was put at the interface by hand. The potentials have no explicit long-range electrostatics. PET-MAD's energies favour large dipoles more than r²SCAN's do, so it probably exaggerates differences between layers. The slab's free faces can set its gap. The melt's height is fixed by an assumed volume for each oxide, which the added thickness mostly repeats.", "note": "This is one small glass. Its step scatters from glass to glass by 0.6 to 1.2 V, depending on the layer, so only the mean of many is a prediction. A state's shares are as the DFT code divides it among the atoms, and another division would give other shares.", "zero_of_the_shifts": "The blank only adds HfO₂ to HfO₂, which should shift nothing, yet its vacuum step lies 0.26 ± 0.05 V from that of the stack with no layer, for an unknown cause. So the zero of these shifts is unsure by about that much, and those from the blank were mostly more negative than the measured ones.", "threshold_shift_of_all_cells_V": {"mean": -0.347, "standard_error": 0.082, "cells": 127, "mean_from_the_stack_with_no_layer": -0.082}, "r2SCAN": {"vacuum_step_hafnia_less_silica_eV": -4.021, "slab_gap_eV": 1.507, "highest_filled_state_shares": {"Si": 0.06, "O": 0.94, "Hf": 0.0, "P": 0.0, "Zr": 0.0}, "lowest_empty_state_shares": {"Si": 0.0, "O": 0.39, "Hf": 0.59, "P": 0.0, "Zr": 0.02}, "threshold_shift_V": 2.415, "largest_force_left_eV_per_angstrom": 0.109, "dopants": {"P": {"effective_coordination_number": 3.93, "oxygen_bond_angstrom": 1.536, "share_of_its_oxygens_on_Si": 0.0, "share_of_its_oxygens_on_Hf": 0.69}, "Zr": {"effective_coordination_number": 5.04, "oxygen_bond_angstrom": 2.056, "share_of_its_oxygens_on_Si": 0.35, "share_of_its_oxygens_on_Hf": 0.4}}, "Si_O_Si_bridges": 44, "oxygens_on_one_Si": 8, "O_O_bonds": 0}, "structure_from_the_learned_potentials": {"cell_angstrom": [10.5, 10.5, 30.0], "elements": "Si Si O O Si O O Si O Si Si Si O O O O Si Si O O O O Si O O O O O Si O Si O O O O O Si O Si O Si O O O O O O O O O Si O Si Si Si Si O Si O O O O O Si Si O O O O O O Si O Hf O Hf O O O O O O O O O Hf O Hf Hf O O O O O O Hf Hf O Hf Hf O O O O O O Hf Hf O Hf Hf Hf O O Hf O Hf O O Hf O Hf O O Hf Hf O Hf O O O O O O Hf O O O O Hf O Hf O O P O O O O P O O O Zr O O Zr O Zr P O O P O O Zr O O O O", "tags": "01100001000110100010110101011010010101101011100000010111000111101101010122212111112121121221121211112112222111212221222222221211222111221122111111111111111111111111111111", "positions_angstrom": [[4.136, 7.156, 6.405], [6.65, 9.93, 13.398], [7.546, 2.564, 10.893], [8.192, 3.64, 8.723], [0.783, 10.255, 6.057], [3.46, 0.611, 9.089], [5.888, 6.121, 8.624], [3.664, 6.421, 11.595], [10.328, 5.417, 8.002], [1.398, 2.364, 6.55], [1.23, 7.497, 5.976], [6.311, 7.222, 12.46], [6.004, 8.8, 12.452], [1.045, 3.868, 6.127], [2.646, 2.861, 10.061], [9.166, 0.664, 8.922], [3.33, 0.616, 7.482], [4.938, 7.411, 9.02], [4.841, 6.483, 12.838], [4.761, 0.127, 6.942], [6.116, 3.291, 12.9], [1.012, 9.282, 12.212], [5.347, 4.935, 7.602], [2.78, 0.789, 11.749], [4.253, 4.158, 8.511], [4.371, 7.441, 10.536], [7.31, 9.97, 7.158], [0.932, 7.69, 10.021], [8.746, 6.523, 10.881], [4.71, 5.647, 6.286], [8.652, 3.523, 10.245], [0.608, 2.029, 7.932], [0.932, 1.259, 5.422], [0.738, 0.555, 10.35], [3.703, 7.352, 7.964], [3.764, 4.943, 11.017], [5.804, 9.42, 7.226], [4.997, 1.842, 10.907], [1.194, 0.388, 11.905], [8.168, 1.87, 6.776], [10.463, 1.534, 9.349], [9.794, 10.191, 6.653], [9.238, 1.936, 18.541], [6.775, 0.789, 12.584], [2.22, 6.94, 12.124], [0.265, 6.257, 5.533], [1.03, 7.616, 7.606], [5.348, 8.243, 6.158], [2.071, 10.156, 7.075], [5.714, 8.797, 8.73], [7.937, 3.423, 7.15], [10.089, 2.809, 10.266], [8.584, 0.428, 7.4], [3.47, 1.522, 10.45], [3.03, 4.398, 9.623], [0.913, 7.792, 11.597], [6.418, 3.913, 6.973], [10.377, 4.962, 6.44], [2.784, 7.264, 5.548], [1.869, 5.406, 9.28], [4.522, 10.495, 17.441], [8.821, 4.921, 11.037], [9.826, 7.203, 12.084], [0.256, 6.779, 8.771], [6.305, 2.129, 11.794], [7.182, 6.92, 11.124], [2.973, 2.084, 6.852], [9.213, 7.024, 9.437], [0.846, 8.879, 5.206], [7.348, 6.817, 13.628], [8.918, 4.305, 6.195], [6.966, 3.547, 14.278], [3.596, 0.27, 24.73], [10.216, 7.267, 23.267], [6.082, 2.018, 22.966], [8.99, 5.595, 20.491], [6.079, 5.517, 22.974], [4.508, 7.211, 21.11], [4.647, 7.097, 16.456], [7.632, 7.51, 20.659], [4.694, 5.357, 19.177], [2.253, 3.53, 20.481], [0.83, 9.016, 22.974], [9.332, 6.84, 18.482], [0.828, 5.518, 22.98], [0.835, 7.547, 18.828], [4.649, 2.069, 19.041], [2.303, 2.018, 24.358], [8.921, 10.496, 17.546], [8.844, 3.766, 24.735], [8.805, 2.023, 22.771], [5.195, 8.811, 19.187], [9.851, 0.338, 21.177], [3.558, 2.025, 22.774], [10.216, 9.301, 18.907], [10.215, 3.767, 23.264], [5.918, 3.655, 19.381], [6.984, 6.923, 17.852], [3.368, 1.957, 20.682], [8.936, 2.034, 20.654], [6.08, 9.016, 22.971], [1.755, 6.205, 19.902], [9.752, 3.792, 21.193], [3.556, 9.015, 22.778], [3.594, 3.767, 24.733], [8.802, 5.516, 22.778], [2.302, 5.516, 24.363], [6.021, 6.92, 19.677], [5.646, 10.066, 14.67], [9.034, 9.021, 20.622], [2.301, 9.016, 24.362], [3.606, 9.182, 20.657], [8.844, 0.27, 24.725], [8.843, 7.267, 24.737], [7.551, 9.016, 24.359], [10.172, 7.304, 20.984], [10.219, 0.268, 23.258], [6.403, 3.766, 24.784], [3.553, 5.516, 22.777], [7.552, 2.018, 24.355], [3.593, 7.266, 24.732], [4.968, 0.268, 23.26], [6.405, 0.269, 24.784], [1.153, 3.766, 24.79], [3.258, 5.229, 20.659], [7.55, 5.516, 24.361], [7.799, 10.11, 19.503], [4.421, 5.632, 15.053], [1.156, 0.268, 24.785], [1.153, 7.269, 24.794], [6.402, 7.268, 24.787], [9.397, 4.376, 18.833], [7.095, 5.116, 20.212], [2.628, 8.536, 18.919], [4.965, 3.767, 23.259], [8.805, 9.013, 22.776], [4.924, 0.203, 21.046], [2.532, 6.599, 14.829], [0.831, 2.019, 22.971], [4.965, 7.265, 23.261], [7.31, 3.494, 17.865], [3.866, 8.64, 17.31], [7.022, 2.088, 20.204], [4.783, 3.671, 21.166], [8.854, 3.358, 17.833], [0.414, 7.923, 14.734], [1.416, 3.113, 15.125], [3.437, 4.109, 13.919], [3.474, 4.24, 16.294], [2.936, 3.327, 15.136], [6.643, 2.333, 15.307], [6.222, 4.831, 14.943], [8.702, 6.351, 16.017], [5.952, 0.352, 19.071], [9.726, 0.725, 15.946], [6.991, 0.591, 17.315], [5.347, 1.052, 15.859], [1.212, 7.037, 16.942], [10.106, 2.232, 14.666], [1.662, 7.588, 15.545], [8.573, 3.364, 13.988], [2.434, 8.89, 15.909], [8.375, 7.124, 17.277], [2.383, 0.237, 20.588], [3.613, 1.94, 15.286], [8.917, 7.717, 14.362], [9.483, 3.385, 16.494], [0.398, 1.228, 13.058], [8.557, 8.593, 16.761], [8.116, 9.439, 13.938]]}, "structure_after_r2SCAN": {"cell_angstrom": [10.5, 10.5, 30.0], "elements": "Si Si O O Si O O Si O Si Si Si O O O O Si Si O O O O Si O O O O O Si O Si O O O O O Si O Si O Si O O O O O O O O O Si O Si Si Si Si O Si O O O O O Si Si O O O O O O Si O Hf O Hf O O O O O O O O O Hf O Hf Hf O O O O O O Hf Hf O Hf Hf O O O O O O Hf Hf O Hf Hf Hf O O Hf O Hf O O Hf O Hf O O Hf Hf O Hf O O O O O O Hf O O O O Hf O Hf O O P O O O O P O O O Zr O O Zr O Zr P O O P O O Zr O O O O", "tags": "01100001000110100010110101011010010101101011100000010111000111101101010122212111112121121221121211112112222111212221222222221211222111221122111111111111111111111111111111", "positions_angstrom": [[4.136, 7.156, 6.405], [6.821, 9.857, 13.315], [7.618, 2.513, 10.872], [8.192, 3.64, 8.723], [0.783, 10.255, 6.057], [3.46, 0.611, 9.089], [5.888, 6.121, 8.624], [3.709, 6.386, 11.576], [10.328, 5.417, 8.002], [1.398, 2.364, 6.55], [1.23, 7.497, 5.976], [6.365, 7.184, 12.459], [6.086, 8.762, 12.398], [1.045, 3.868, 6.127], [2.678, 2.851, 10.106], [9.166, 0.664, 8.922], [3.33, 0.616, 7.482], [4.938, 7.411, 9.02], [4.904, 6.443, 12.836], [4.761, 0.127, 6.942], [6.265, 3.234, 12.905], [1.059, 9.234, 12.202], [5.347, 4.935, 7.602], [2.847, 0.729, 11.72], [4.253, 4.158, 8.511], [4.402, 7.436, 10.552], [7.31, 9.97, 7.158], [0.944, 7.685, 10.014], [8.783, 6.458, 10.858], [4.71, 5.647, 6.286], [8.708, 3.482, 10.216], [0.608, 2.029, 7.932], [0.932, 1.259, 5.422], [0.778, 0.494, 10.303], [3.703, 7.352, 7.964], [3.843, 4.913, 11.018], [5.804, 9.42, 7.226], [5.046, 1.837, 10.909], [1.273, 0.319, 11.832], [8.168, 1.87, 6.776], [10.488, 1.496, 9.329], [9.794, 10.191, 6.653], [9.552, 1.847, 18.447], [6.835, 0.746, 12.554], [2.263, 6.894, 12.118], [0.265, 6.257, 5.533], [1.03, 7.616, 7.606], [5.348, 8.243, 6.158], [2.071, 10.156, 7.075], [5.714, 8.797, 8.73], [7.937, 3.423, 7.15], [10.14, 2.768, 10.259], [8.584, 0.428, 7.4], [3.518, 1.514, 10.438], [3.052, 4.384, 9.638], [0.977, 7.749, 11.577], [6.418, 3.913, 6.973], [10.377, 4.962, 6.44], [2.784, 7.264, 5.548], [1.884, 5.394, 9.356], [4.824, 10.389, 17.346], [8.902, 4.872, 11.03], [9.876, 7.137, 12.088], [0.256, 6.779, 8.771], [6.376, 2.092, 11.763], [7.228, 6.82, 11.149], [2.973, 2.084, 6.852], [9.219, 7.027, 9.444], [0.846, 8.879, 5.206], [7.373, 6.843, 13.68], [8.918, 4.305, 6.195], [7.194, 3.477, 14.224], [3.868, 0.082, 24.602], [10.487, 7.08, 23.139], [6.354, 1.83, 22.839], [9.252, 5.432, 20.374], [6.351, 5.33, 22.846], [4.806, 7.036, 20.989], [4.869, 6.991, 16.388], [7.9, 7.344, 20.511], [4.977, 5.19, 19.041], [2.55, 3.38, 20.357], [1.102, 8.828, 22.846], [9.594, 6.766, 18.346], [1.1, 5.331, 22.852], [1.109, 7.409, 18.705], [4.93, 1.929, 18.912], [2.574, 1.831, 24.231], [9.214, 10.393, 17.421], [9.116, 3.579, 24.607], [9.077, 1.836, 22.643], [5.465, 8.664, 19.069], [10.143, 0.149, 21.073], [3.83, 1.837, 22.647], [10.508, 9.172, 18.795], [10.487, 3.58, 23.136], [6.205, 3.504, 19.253], [7.256, 6.787, 17.702], [3.654, 1.801, 20.542], [9.19, 1.821, 20.53], [6.352, 8.829, 22.844], [2.088, 6.124, 19.824], [9.985, 3.589, 21.06], [3.828, 8.828, 22.65], [3.865, 3.58, 24.605], [9.074, 5.329, 22.65], [2.573, 5.329, 24.236], [6.297, 6.769, 19.498], [5.91, 9.941, 14.67], [9.312, 8.85, 20.473], [2.573, 8.828, 24.234], [3.889, 9.007, 20.514], [9.116, 0.083, 24.597], [9.114, 7.08, 24.609], [7.822, 8.828, 24.232], [10.444, 7.125, 20.87], [10.49, 0.08, 23.13], [6.675, 3.579, 24.657], [3.825, 5.329, 22.649], [7.824, 1.831, 24.227], [3.864, 7.079, 24.604], [5.24, 0.081, 23.132], [6.677, 0.082, 24.657], [1.425, 3.578, 24.663], [3.554, 5.079, 20.522], [7.822, 5.329, 24.234], [8.09, 10.014, 19.441], [4.643, 5.543, 14.956], [1.427, 0.081, 24.657], [1.424, 7.082, 24.666], [6.674, 7.08, 24.659], [9.719, 4.314, 18.705], [7.362, 4.966, 20.085], [2.888, 8.432, 18.777], [5.236, 3.58, 23.132], [9.076, 8.826, 22.649], [5.2, 0.037, 20.937], [2.738, 6.498, 14.733], [1.102, 1.832, 22.844], [5.237, 7.078, 23.133], [7.629, 3.38, 17.787], [4.1, 8.566, 17.147], [7.284, 1.941, 20.099], [5.074, 3.5, 21.048], [9.171, 3.267, 17.74], [0.602, 7.83, 14.656], [1.667, 2.967, 15.051], [3.654, 4.016, 13.839], [3.685, 4.149, 16.215], [3.175, 3.228, 15.055], [6.979, 2.232, 15.251], [6.444, 4.73, 14.945], [8.989, 6.275, 15.87], [6.231, 0.21, 18.95], [9.968, 0.647, 15.844], [7.289, 0.507, 17.249], [5.628, 0.988, 15.775], [1.446, 6.921, 16.834], [10.311, 2.191, 14.565], [1.861, 7.486, 15.43], [8.794, 3.365, 13.889], [2.636, 8.791, 15.795], [8.648, 7.033, 17.126], [2.686, 0.079, 20.479], [3.9, 1.863, 15.203], [9.103, 7.642, 14.163], [9.783, 3.312, 16.4], [0.492, 1.176, 12.984], [8.77, 8.52, 16.661], [8.327, 9.384, 13.753]]}, "run_times": ["melt and quench of 2 cells with the learned potential PET-MAD, 64 runs (170 atoms): 2,089 to 5,265 s each on 4 vCPUs (AMD EPYC, Intel Xeon).", "r²SCAN relaxation, 128 runs (170 atoms): 126 to 1,198 s each on 16 vCPUs (AMD EPYC, Intel Xeon).", "HSE06 single point, 4 runs (170 atoms): 763 to 935 s each on 16 vCPUs (Intel Xeon)."]}